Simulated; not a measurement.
{"formula": "BiScO3", "space_group": "Pnma", "property": "lattice thermal conductivity", "of": {"temperature_K": 600}, "method": {"name": "the phonons' Boltzmann equation with three-phonon, four-phonon and isotope scattering, and wave-like tunnelling between branches, on forces from r²SCAN", "program": "The DFT code, phono3py 4.13 and FourPhonon 1.3, with our own scripts for the force constants", "known_error": "In our tests near 300 K, some in PBEsol, crystals that were too anharmonic for this method or had imaginary modes came out at 0.3 to 4 times the measured value."}, "notes": ["The crystal is taken as perfectly ordered, and any mixing of its elements on one kind of site, as in a solid solution, would usually lower the conductivity, and greatly if their masses differ widely.", "Wavevectors q are in the reciprocal axes of the conventional cell.", "The vibrations are calculated without spin–orbit coupling, which can shift them with such heavy atoms.", "The remaining notes are on the crystal's structure and ground state.", "A crystal with this formula and space group has been made, but this one began from another, predicted structure, and needn't have the same arrangement of atoms.", "A real form can lie above another if it is made at high pressure or temperature. DFT can also misrank two forms, as r²SCAN puts rutile above anatase, and hcp Co above bcc.", "With spin–orbit coupling a gap in r²SCAN is usually too narrow, so it needn't be nearer the real one than the gap without."], "caution": "Some of these results are doubtful; see the notes after them.", "values": {"conductivity_W_per_m_K": null}, "structure": {"cell": {"a": 5.866, "b": 8.035, "c": 5.549}, "sites": [["Bi", "4c", 0.0402, 0.25, 0.4898], ["Sc", "4a", 0, 0, 0], ["O", "4c", 0.4644, 0.25, 0.6166], ["O", "8d", 0.1907, 0.555, 0.6822]], "relaxed_in": "r²SCAN", "starting_structure": "a calculated one from the Alexandria database"}, "ground_state": {"method": "r²SCAN", "program": "dft", "energy_above_hull_meV_per_atom": 36, "magnetic_order": "none"}, "notes_on_the_results": {"notes": ["The conductivity isn't settled, since at 600 K the calculated widths of its phonons are on average 10.1% of their frequencies, and we trust this perturbation theory only up to 8%. The fitted force constants give no imaginary phonon.", "The solution itself came to 1.58 W/(m K), as a mean over directions. That and the figures below may be far off, and count as no values. In our tests, crystals that were too anharmonic mostly came out at 0.4 to 0.9 times their measured conductivities, but CuI at 4 times. The force constants were fitted to the forces in 70 randomly displaced supercells, with Born charges found by perturbation theory with r²SCAN.", "By direction, the solution came to 1.63 W/(m K) along a, 1.58 along b and 1.52 along c.", "The heat capacity is 3.01 MJ/(m³ K). In displacements as large as classical thermal motion's, the cubic forces are 22% of the harmonic ones. The strongest bonds set that figure, which says little of a loosely held atom. Over all the modes, most of which carry little heat, the phonons' widths are on average 10.1% of their frequencies. Four-phonon collisions make 30% of the scattering of those that carry the heat.", "Half of the heat is carried by phonons below 60 cm⁻¹, and nine tenths below 291, in a spectrum that reaches 620. Half is carried by free paths of over 2.5 nm, in modes that hold 0.91% of the heat capacity. Half is carried by phonons that are faster than 2.4 km/s, and half by those that live longer than 1.8 ps. These medians follow whichever modes still carry the heat, so more scattering can raise them.", "By frequency, in steps of 50 cm⁻¹ from zero, the shares of the heat are 47, 18, 5, 7, 8, 8 and 4%, with 4% above 350. By branch, counted from the lowest at each wavevector, the first 6 carry 18, 18, 16, 1, 2 and 1%, and the other 54 together 44%.", "These are the 8 modes with the largest shares of the heat on this mesh of 315 wavevectors, each with its number of equivalent wavevectors, its frequency, speed and lifetime, and their joint share: branch 3 at q = (1/7, 0, 0), ×2, 45 cm⁻¹, 5.0 km/s, 12 ps, 7.0%; branch 2 at q = (0, 1/5, 0), ×2, 27 cm⁻¹, 3.1 km/s, 16 ps, 3.6%; branch 1 at q = (1/7, 0, 1/9), ×4, 30 cm⁻¹, 2.6 km/s, 13 ps, 3.5%; branch 3 at q = (0, 1/5, 0), ×2, 44 cm⁻¹, 4.5 km/s, 6.8 ps, 3.4%; branch 1 at q = (0, 1/5, 0), ×2, 27 cm⁻¹, 3.0 km/s, 13 ps, 2.9%; branch 2 at q = (1/7, 1/5, 1/9), ×8, 39 cm⁻¹, 2.5 km/s, 5.4 ps, 2.4%; branch 1 at q = (1/7, 0, 0), ×2, 23 cm⁻¹, 2.7 km/s, 13 ps, 2.3%; branch 1 at q = (0, 0, 1/9), ×2, 20 cm⁻¹, 2.8 km/s, 16 ps, 2.3%. The modes nearest Γ also stand for the longer waves that the mesh misses, so their shares, and those of the lowest frequencies, depend on the mesh. The four-phonon rates are sampled at random, so the lifetime and share of a mode that is scattered mostly that way can be far off.", "It would be 37% higher without four-phonon scattering, the same with one isotope of each element, and the same by relaxation times. Tunnelling between modes gives 47% of it, or 0.74 W/(m K), which is left out of the shares of the heat above. Our own correction for the longest sound waves, which phono3py's mesh samples poorly, gives 9% of the conductivity. In grains of 100 nm, whose walls scatter every phonon, it is 1.46 W/(m K), or 92% as much. That includes 0.74 W/(m K) of tunnelling, which was calculated again with the walls' scattering added to the modes' widths. Of the heat in those grains, tunnelling aside, half is carried below 76 cm⁻¹ and nine tenths below 296, and the lowest three branches carry 45%. Tunnelling isn't calculated again for the mean values without four-phonon scattering and with one isotope of each element, but is held at 0.74 W/(m K).", "By the fitted force constants, the lowest optical mode at Γ is 69 cm⁻¹, moving the atoms mostly along a, with 90% of its kinetic energy on Bi; and the lowest mode of the waves that double the cell, at q = (1/2, 0, 1/2), is 35 cm⁻¹, moving the atoms mostly along b, with 83% of its kinetic energy on Bi. Under 40 cm⁻¹ the fit can be off by tens of cm⁻¹, and can hide a weak instability. A mode can be low because its atoms are heavy, so these shares needn't show which atom is held most loosely.", "At 600 K its phonons are strongly damped. Heat then also shifts their frequencies, which is left out, and can change the value by a third or more.", "A separate calculation of its harmonic spectrum, by frozen waves, found no imaginary mode at its own wavevectors.", "The remaining notes are on the crystal's structure and ground state.", "Another structure of this formula, one from the Materials Project in space group C2/c, lies 11 meV per atom below the crystal.", "Without spin–orbit coupling, a wide gap in r²SCAN of an oxide of Bi is typically within about 10% of the measured edge of absorption."]}, "run_times": {"this_property": ["Drawing of randomly displaced supercells: 2 s on 4 vCPUs (AMD EPYC).", "r²SCAN single point, 74 runs: from 6 s (60 atoms, 6 k-points) to 31 s (100 atoms, 2×2×2 k-mesh) on 16 vCPUs, summing to 19 min.", "r²SCAN DFPT permittivity and Born charges with their ground state (20 atoms, 36 k-points, further k-points of its own for the field's response): 18 s on 16 vCPUs (AMD EPYC).", "phono3py and FourPhonon, phonon Boltzmann transport with three-phonon scattering and randomly sampled four-phonon processes, after a fit of force constants to given forces (20 atoms, 315 three-phonon q-points): 5.8 min on 16 vCPUs (AMD EPYC).", "Together these used 6.7 vCPU-hours."]}}